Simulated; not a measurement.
{"formula": "K3(HF)2(HSO4)(SO4)", "space_group": "C2", "property": "band gap under pressure", "method": {"name": "r²SCAN, from cells of slightly less and more volume with the shape and atoms relaxed, at 0 K", "program": "dft", "known_error": "In our tests of r²SCAN on nine mostly stiff crystals without moments, the gap's dE/d ln V was on average 1.0 eV from the measured one and its dE/dP 7 meV per GPa, though a soft crystal's error per GPa can be many times that."}, "notes": ["The remaining notes are on the crystal's structure and ground state.", "The gap in r²SCAN is typically 20 to 30% too narrow, by our tests."], "values": {"gap_slope_with_pressure_meV_per_GPa": 181, "gap_slope_with_log_volume_eV": -4.26, "least_direct_gap_slope_with_log_volume_eV": -4.43, "hydrostatic_bulk_modulus_GPa": 23.5}, "structure": {"cell": {"a": 20.543, "b": 6.138, "c": 8.217, "beta": 109.89}, "sites": [["K", "2a", 0, 0, 0], ["K", "2b", 0, 0.227, 0.5], ["K", "4c", 0.16, 0.4495, 0.0707], ["K", "4c", 0.2283, 0.4575, 0.6632], ["H", "4c", 0.0061, 0.4783, 0.1759], ["H", "4c", 0.0816, 0.7635, 0.6523], ["H", "4c", 0.1335, 0.1098, 0.3646], ["S", "4c", 0.0996, 0.7257, 0.3572], ["S", "4c", 0.1524, 0.9511, 0.862], ["O", "4c", 0.0572, 0.6292, 0.1868], ["O", "4c", 0.0789, 0.8552, 0.7521], ["O", "4c", 0.0802, 0.9607, 0.3566], ["O", "4c", 0.0833, 0.6119, 0.4976], ["O", "4c", 0.1452, 0.9946, 0.0297], ["O", "4c", 0.163, 0.1478, 0.7754], ["O", "4c", 0.1729, 0.7065, 0.3778], ["O", "4c", 0.2032, 0.7803, 0.8703], ["F", "4c", 0.0298, 0.36, 0.8373], ["F", "4c", 0.1695, 0.2215, 0.3676]], "relaxed_in": "r²SCAN", "starting_structure": "a measured one from the Crystallography Open Database"}, "ground_state": {"method": "r²SCAN", "program": "dft", "energy_above_hull_meV_per_atom": 0, "band_gap_eV": 6.4, "magnetic_order": "none"}, "notes_on_the_results": {"notes": ["With 2% less and more volume (steps of 0.02 in ln V), and the shape and atoms relaxed, the pressure changes by +0.50 and −0.44 GPa, which is a bulk modulus of 23.5 GPa. Each 1% of volume changes a by 0.31%, b by 0.22% and c by 0.43%, and the angles too.", "The r²SCAN gap changes by +86 meV when squeezed and by −84 meV when stretched, so dE/d ln V is −4.26 eV and dE/dP is 181.0 meV per GPa.", "The least direct gap changes by +90 meV when squeezed and by −87 meV when stretched, so its dE/d ln V is −4.43 eV and its dE/dP is 188.1 meV per GPa."]}, "run_times": {"this_property": ["r²SCAN relaxation in a fixed cell, 9 runs (36 atoms, 80 k-points): from 20 s (1 step) to 1.7 min (8 steps) on 16 vCPUs (Intel Xeon), summing to 9.7 min.", "r²SCAN single point with band energies, 3 runs (36 atoms, 24 k-points, bands at 32 k-points): 23 to 26 s each on 16 vCPUs (Intel Xeon), summing to 72 s.", "Together these used 2.9 vCPU-hours."]}}